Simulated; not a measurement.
{"formula": "Rb3Ce2PuS6", "space_group": "C2/m", "property": "effective masses", "method": {"name": "r²SCAN+rVV10 without spin–orbit coupling or phonons, as the bare bands' conductivity masses, averaged over each edge's carriers at 300 K", "program": "The DFT code and BoltzTraP2 26.3.1"}, "notes": ["A carrier's mass is the harmonic mean over directions.", "The distance to the next band is the least at one k-point, among the states within 0.1 eV of the edge.", "A density-of-states mass is that of one band with both spins which would hold as many carriers.", "The moments are held in their order, which a real crystal may have lost at 300 K. Another order, even of nearly the same energy, can halve or double a heavy mass.", "Values are capped at 50 mₑ. A heavier mass is only rough, and the interpolation's noise can make it far too light.", "In reality an actinide's 5f bands are much changed by spin–orbit coupling and by correlation, which are left out, so the figures for any edge that is made of them are only a rough guide.", "Coordinates of k are in the reciprocal axes of the conventional cell.", "The remaining notes are on the crystal's structure and ground state.", "r²SCAN leaves the 4f electron of trivalent Ce at the Fermi level, which can make an insulator a metal. A partly filled 4f shell has several states in r²SCAN, and a calculation can end in one that is up to 0.1 eV per atom above the lowest.", "A partly filled 5f shell has several states in r²SCAN, and a calculation can end in one that is up to 0.1 eV per atom above the lowest, with another gap and another ranking of the magnetic orders.", "r²SCAN puts the filled 5f levels of plutonium too high and the empty ones too low, so the real gap may be much wider than r²SCAN's.", "r²SCAN+rVV10 can choose the wrong magnetic order, or give one to a crystal that really has none."], "caution": "Some of these results are doubtful; see the notes after them.", "structure": {"cell": {"a": 7.288, "b": 12.672, "c": 7.971, "beta": 107.81}, "sites": [["Rb", "2a", 0, 0, 0], ["Rb", "4g", 0, 0.3327, 0], ["Ce", "4h", 0, 0.1666, 0.5], ["Pu", "2d", 0, 0.5, 0.5], ["S", "4i", 0.2375, 0, 0.6981], ["S", "8j", 0.2298, 0.3353, 0.6977]], "relaxed_in": "r²SCAN+rVV10", "starting_structure": "a calculated one from the Alexandria database"}, "values": {"electron_mass_mₑ": "over 50", "electron_masses_by_direction_mₑ": {"at 5° from the normal to the bc plane": 37, "along b": 41, "at 5° from c": "over 50"}, "electron_density_of_states_mass_mₑ": 12, "effective_density_of_conduction_states_at_300_K_per_cm3": 1.1e+21, "conduction_bottom_at": "near k = (0.2, 0, 0.3)", "distance_to_the_next_conduction_band_of_its_spin_eV": 0.08, "distance_to_the_conduction_bottom_of_the_other_spin_eV": 0.62, "hole_mass_mₑ": "over 50", "hole_masses_by_direction_mₑ": {"along b": 34, "along a": "over 50", "normal to the ab plane": "over 50"}, "hole_density_of_states_mass_mₑ": 14, "effective_density_of_valence_states_at_300_K_per_cm3": 1.3e+21, "valence_top_at": "zone-boundary point k = (0, 0, 0.5)", "distance_to_the_next_valence_band_of_its_spin_eV": 0.0, "distance_to_the_valence_top_of_the_other_spin_eV": 2.13}, "ground_state": {"method": "r²SCAN+rVV10", "program": "dft", "energy_above_hull_meV_per_atom": 0, "magnetic_order": "ferromagnetic", "kind_of_order_is_decided_in_this_method": false}, "notes_on_the_results": {"notes": ["Electrons, whose edge lies at a point near k = (0.2, 0, 0.3): 36.8 mₑ at 5° from the normal to the bc plane, 40.7 along b and 140 at 5° from c, with a harmonic mean of 51. Their density-of-states mass, that of one band with both spins which would hold as many carriers as all their valleys do, is 12.3 mₑ. At the edge's own wavevector, the next band of its spin lies 0.13 eV higher. Among the states within 0.1 eV of the edge, that vertical distance falls to about 0.08 eV. The other spin's edge lies about 0.62 eV higher.", "The valence band comes within 0.02 eV of its top at a point near k = (0.2, 0, 0.3) too.", "Holes, whose edge lies at the zone-boundary point k = (0, 0, 0.5): 33.5 mₑ along b, 53 along a and 1500 normal to the ab plane, with a harmonic mean of 61. Their band comes within 0.02 eV of that edge at a point near k = (0.2, 0, 0.3), where the gap counts as direct. Their density-of-states mass, that of one band with both spins which would hold as many carriers as all their valleys do, is 14.1 mₑ. At the edge's own wavevector, the next band of its spin lies 0.09 eV lower. Among the states within 0.1 eV of the edge, that vertical distance falls to zero. The other spin's edge lies about 2.13 eV lower.", "HSE06 puts the conduction bottom at zone-boundary point k = (0.5, 0.5, −0.5), so the electrons' masses may differ from these.", "HSE06 puts the valence top at Γ, so the holes' masses may differ from these.", "The gap of these bands, 0.38 eV, is well under HSE06's, 2.60, so their edges may be other states than the real ones, or have other shapes.", "The conduction band may be cerium's 4f, which r²SCAN misplaces.", "The remaining notes are on the crystal's structure and ground state.", "The ground state's moments on plutonium are the spins alone, without the orbital moments that spin–orbit coupling brings. The real moments on plutonium, and their order, may be quite different, or they may vanish.", "The magnetic order is undecided, since the lowest states are too close to rank with confidence."], "on_the_method": {"known_error": "We have no test on magnets or on bands as narrow as its electrons' and holes', whose masses depend strongly on the functional, and whose real carriers often hop as small polarons."}}, "run_times": {"this_property": ["r²SCAN+rVV10 single point with band energies, 6 runs (12 atoms, 108 k-points, spin-polarised): from 76 s (bands at 1 k-point) to 9.7 min (bands at 53 k-points) on 16 vCPUs, summing to 23 min.", "BoltzTraP2, band interpolation and Boltzmann transport (12 atoms, 5 bands, 93 irreducible k-points): 3 s on 4 vCPUs (Intel Xeon).", "Together these used 6.3 vCPU-hours."]}}